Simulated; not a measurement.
{"formula": "MnGa2", "space_group": "P4/mmm", "property": "Bader charges", "method": {"name": "r²SCAN, with Bader's analysis of the density", "program": "our DFT code", "known_error": "In our tests on over 100 crystals, our DFT code's and VASP's mean charges of an element differed by 0.01 e in the median, and by about 0.3 e at most, in perchlorates, where our DFT code's match a calculation with all the electrons."}, "notes": ["A Bader charge is not an oxidation state: in a salt it's usually smaller, and in an alloy it also counts how the atoms share the space.", "Our own script averages the atoms' charges, and gives any maximum of the density on a bond between two like atoms of a non-metal or metalloid to those atoms.", "Electrons between the atoms, as in an electride, count as an atom's unless the density has a maximum there.", "The remaining notes are on the crystal's structure and ground state.", "r²SCAN can give a metal moments that are too large, or that the real one lacks, and can choose the wrong order."], "values": {"mean_charges_e": {"Mn": 0.14, "Ga": -0.07}, "mean_basin_volumes_Å3": {"Mn": 12.5, "Ga": 18.2}}, "structure": {"cell": {"a": 4.315, "c": 2.627}, "sites": [["Mn", "1a", 0, 0, 0], ["Ga", "2e", 0, 0.5, 0.5]], "relaxed_in": "r²SCAN", "starting_structure": "a calculated one from the Alexandria database"}, "ground_state": {"method": "r²SCAN", "program": "our DFT code", "energy_above_hull_meV_per_atom": 19, "magnetic_order": "antiferromagnetic"}, "run_times": {"this_property": ["Our DFT code, r²SCAN single point with Bader charges (6 atoms, 832 k-points, spin-polarised): 45 s on 4 vCPUs (AMD EPYC)."]}}